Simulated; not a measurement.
{"formula": "La8Ge5As", "space_group": "I-4", "property": "orbital make-up of the electronic states", "method": {"name": "r²SCAN, with Löwdin's projections of the states", "program": "our DFT code", "known_error": "In our tests on 61 crystals, our DFT code and VASP agreed within 0.05 eV on a centre and 1 point on a share nine times in ten, but another choice of orbitals often changes a share by 10 to 60% of itself, and typically moves a centre by 0.1 eV, or by 0.3 for an early metal's d and 0.7 for a metal's p."}, "notes": ["Our DFT code projects the states on free atoms' orbitals, made orthogonal by Löwdin's method, and our own script averages over energy, so counts and shares are approximate.", "A shell's centre is the mean energy of the middle 80% of its filled states, over all its element's atoms, and its marks are the means around their 10% and 90% points. Its count includes its share of the bonds, so a formally empty shell has one too.", "Energies are from the Fermi level, and states are counted down to −12 eV, or −17 for La 5d, Ge 4s, Ge 4p, As 4s and As 4p. A shell may have gaps between its marks, so its centre is a mean and needn't be a level. Weight in a distant band can pull a mark far out, and the centre too.", "Densities of states are of both spins, and are converged to about 5%, except beside narrow peaks and in dips. Those at the Fermi level are averaged over about 0.1 eV, so beside a steep edge they take in its tail.", "The rest of the states lies in shells that aren't named, such as most elements' outer s, or in no orbital, as between the atoms. Most metals' empty p shells aren't projected on, so their neighbours' counts and shares take in part of that weight.", "The d shell of La is wide enough to take in part of the neighbours' states, so its weight in the filled states and at the Fermi level can be too high.", "The f shell of La is empty in the free atom, so its count is mixed in from other states, and its weight in the filled states and at the Fermi level depends much on the projection."], "values": {"filled_shells": {"La 5d": {"electrons_per_atom": 2.0, "centre_eV": null, "lower_mark_eV": null, "upper_mark_eV": -0.7}, "La 4f": {"electrons_per_atom": 0.1, "centre_eV": -1.45, "lower_mark_eV": -4.2, "upper_mark_eV": -0.6}, "Ge 4s": {"electrons_per_atom": 1.4, "centre_eV": -7.83, "lower_mark_eV": -8.1, "upper_mark_eV": -7.3}, "Ge 4p": {"electrons_per_atom": 3.0, "centre_eV": -1.63, "lower_mark_eV": -2.7, "upper_mark_eV": -0.9}, "As 4s": {"electrons_per_atom": 1.5, "centre_eV": -10.66, "lower_mark_eV": -10.7, "upper_mark_eV": -10.4}, "As 4p": {"electrons_per_atom": 3.8, "centre_eV": -2.78, "lower_mark_eV": -3.3, "upper_mark_eV": -1.6}}, "states_at_the_fermi_level_per_eV_per_atom": 0.8, "mean_states_per_eV_per_atom_in_ranges_from_the_fermi_level": {"−1.5 to 0 eV": 0.66, "−0.3 to 0 eV": 0.24, "0 to 0.3 eV": 1.05, "0 to 1.5 eV": 1.05}, "shares_at_the_fermi_level_percent": {"La 5d": 84, "La 4f": 6, "Ge 4p": 5, "As 4p": 1, "the rest": 4}, "states_at_the_fermi_level_per_eV_per_atom_of_its_element": {"La 5d": 1.17, "La 4f": 0.085, "Ge 4s": 0.01, "Ge 4p": 0.11, "As 4s": 0.01, "As 4p": 0.064}}, "structure": {"cell": {"a": 9.37, "c": 9.36}, "sites": [["La", "8g", 0.0656, 0.3156, 0.9399], ["La", "8g", 0.0677, 0.1841, 0.309], ["Ge", "2a", 0, 0, 0], ["Ge", "8g", 0.1255, 0.2489, 0.625], ["As", "2c", 0, 0.5, 0.25]], "relaxed_in": "r²SCAN", "starting_structure": "a calculated one from the Alexandria database"}, "ground_state": {"method": "r²SCAN", "program": "our DFT code", "energy_above_hull_meV_per_atom": 6, "magnetic_order": "none"}, "notes_on_the_results": {"notes": ["Part of La 5d lies far down, among the s bands, which pull its lower mark down to −6.4 eV, and can pull its centre too, which comes out at −2.09 eV, so neither is given as a value.", "Within 1.5 eV of the Fermi level the density of states, per eV and atom and averaged over about 0.1 eV, is highest (1.86) at the upper end of that range. Within 1.5 eV of the Fermi level it is lowest (0.015) at −0.35 eV."]}, "run_times": {"this_property": ["Our DFT code, r²SCAN single point with density of states (14 atoms, 6×6×6 k-mesh, 10×10×10 k-mesh for the density of states): 2.0 min on 16 vCPUs (AMD EPYC)."]}}